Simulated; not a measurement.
{"formula": "Pb4SnS5", "space_group": "I4/mmm", "property": "spin–orbit splittings at the band edges", "method": {"name": "r²SCAN with spin–orbit coupling", "program": "dft", "known_error": "In our tests on 11 semiconductors with no atom heavier than tellurium, r²SCAN's split-off energies were typically 5% under the measured ones (in Carrier and Wei, arXiv:cond-mat/0403409), while its gaps are usually too narrow, and its spin splittings have had only one test against measurement (Sakano et al., arXiv:1205.3005)."}, "notes": ["The bands, and so the gap, were made self-consistent with spin–orbit coupling, with no atom moved.", "The crystal has an inversion, which with time reversal keeps every level twofold, so no band's spins are split.", "The ground state's gap with the coupling is from another run, whose band edges were sought in another way.", "Coordinates of k are in the reciprocal axes of the conventional cell.", "The remaining notes are on the crystal's structure and ground state.", "The ground state's two gaps alone don't show whether spin–orbit coupling has inverted the bands.", "Without spin–orbit coupling, the gap in r²SCAN+rVV10 of a compound of Pb, Bi or Po can be far wider than the real one, as it is in PbTe and Bi₂Te₃."], "caution": "Some of these results are doubtful; see the notes after them.", "values": {"r²SCAN_gap_without_the_coupling_eV": 0.21, "r²SCAN_gap_with_the_coupling_eV": 0.14, "valence_top_at": "zone-boundary point k = (0.5, 0, 0.5)", "conduction_bottom_at": "zone-boundary point k = (0.5, 0, 0.5)", "valence_spin_splitting_meV": 0, "valence_spin_splitting_coefficient_α_eV_Å": 0, "conduction_spin_splitting_meV": 0, "conduction_spin_splitting_coefficient_α_eV_Å": 0}, "measured": ["Measured on Pb0.8Sn0.2S (alloy, Pnma): band gap 1.22 eV (295 K, diffuse reflectance)."], "structure": {"cell": {"a": 4.181, "c": 29.56}, "sites": [["Pb", "4e", 0, 0, 0.1997], ["Pb", "4e", 0, 0, 0.4008], ["Sn", "2a", 0, 0, 0], ["S", "2b", 0, 0, 0.5], ["S", "4e", 0, 0, 0.0977], ["S", "4e", 0, 0, 0.2995]], "relaxed_in": "r²SCAN+rVV10", "starting_structure": "a calculated one from the Materials Project"}, "ground_state": {"method": "r²SCAN+rVV10", "program": "dft", "energy_above_hull_meV_per_atom": 22, "magnetic_order": "none"}, "notes_on_the_results": {"notes": ["In so narrow a gap the coupling may have inverted the bands, which this calculation doesn't check.", "Without the coupling, neither edge is a threefold level that lies clear of the other bands, so no split-off energy is given."]}, "run_times": {"this_property": ["r²SCAN single point, 2 runs (10 atoms): 6 s (49 k-points) and 8 s (243 k-points) on 4 vCPUs.", "r²SCAN single point with band energies, 3 runs (10 atoms, 128 k-points): from 9 s to 13 s (both of those: bands at 17 k-points) on 4 vCPUs (Intel Xeon), summing to 33 s.", "r²SCAN+SOC single point with band energies (10 atoms, 81 k-points, with a search for the band edges over many further k-points): 25 s on 16 vCPUs (Intel Xeon).", "Together these used 9.8 vCPU-minutes."]}}